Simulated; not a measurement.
{"formula": "Ba2RhIrSi2", "space_group": "P-4m2", "property": "optical response and colour of a metal", "method": {"name": "r²SCAN+rVV10", "program": "dft", "known_error": "In our tests on 21 metals, its reflectance near 633 nm missed the measured one by 4 percentage points in the median, but by 19 to 28 in copper, TiN and AuAl₂, and in an earlier test by 38 in VN."}, "notes": ["The spectrum is that of independent particles, without local fields or spin–orbit coupling. The free electrons' damping isn't calculated, but taken as 0.1 eV. The transitions between bands are smeared by 0.1 eV, and their lifetimes, which would smooth peaks and dips, are left out.", "Local fields would change ε most for light polarised perpendicular to its layers."], "caution": "Some of these results are doubtful; see the notes after them.", "values": {"unscreened_plasma_energy_of_free_electrons_eV": null, "reflectance_percent": null, "colour_CIELAB": null}, "structure": {"cell": {"a": 4.105, "c": 9.814}, "sites": [["Ba", "2g", 0, 0.5, 0.2941], ["Rh", "1a", 0, 0, 0], ["Ir", "1b", 0.5, 0.5, 0], ["Si", "2g", 0, 0.5, 0.8779]], "relaxed_in": "r²SCAN+rVV10", "starting_structure": "a calculated one from the Open Quantum Materials Database"}, "ground_state": {"method": "r²SCAN+rVV10", "program": "dft", "energy_above_hull_meV_per_atom": 0, "magnetic_order": "ferromagnetic", "kind_of_order_is_decided_in_this_method": false}, "notes_on_the_results": {"notes": ["The DFT code's run for the spectrum lost most of the crystal's weak moments, so these figures aren't those of its magnetic state. They aren't given as values.", "The free electrons' plasma energy is 2.71 eV. The mean ε₁ first rises through zero at 0.56 eV, but with an ε₂ of 17 that is too damped to count as a plasmon. The lowest zero that is sharp, or has little loss, is the plasmon at 10.81 eV.", "The transitions between bands give a mean ε₂ of 12 at 0.5 eV, 19 at 1 eV, 9.3 at 2 eV, 12 at 3 eV and 4.4 at 5 eV. Up to 8 eV, it has local peaks of 20 at 0.8 eV, 12 at 3.1 eV and 5.8 at 5.8 eV. It is already over 1 at 0.3 eV, the lowest energy that is looked at, so no onset is given. A clear window, in which it stays under 1 just above the plasmon, is looked for only where the plasmon lies under 5 eV.", "At 633 nm (1.96 eV) the mean ε is 1.5 + 9.3i, which carries no surface plasmon at this wavelength, so that the quality −ε₁/ε₂ counts as 0, and a flat surface reflects 39%, as a mean over polarisations. By axis, ε is 2.8 + 11i across c and −1.2 + 6.2i along c.", "It reflects 30% at 450 nm, 38% at 550 nm and 41% at 650 nm, with a dip to 29% at 443 nm. In daylight that is a lightness L* of 67, with a* = 3 (red is positive and green negative) and b* = 8 (yellow is positive and blue negative), for a chroma of 8.", "An opaque piece absorbs 56% of sunlight (AM1.5G), and a free film 10 nm thick, with its ε averaged over directions, would pass 45% of daylight.", "A sphere of it in water, far smaller than the wavelength, has a cross-section for absorption, in μm² for each μm³, of 19 from 400 to 700 nm and 8.1 from 700 to 1350 nm, as means over photon energy. Between 0.5 and 5 eV its most prominent peak is at 4.80 eV, where it is 65 and ε is −0.37 + 4.3i for the polarisation that absorbs most. The sphere's plasmon needs ε₁ near −3.5 and a small ε₂.", "From 800 to 2500 nm the transitions between bands give a mean ε₂ of 17. Within that range their ε₂ is 12 at 0.5 eV, 20 at 0.75 eV, 19 at 1 eV, 18 at 1.25 eV and 16 at 1.5 eV.", "From 3.11 eV to 4.88 eV, ε₁ is negative for one polarisation and positive for another, and that is the widest of several such stretches. But to count as hyperbolic it has to be larger in size than ε₂ in both, and no such range is 0.05 eV wide. Within that stretch it comes nearest at 3.60 eV, where ε is −2.3 + 8.0i across c and 1.7 + 4.4i along c.", "The remaining notes are on the crystal's structure and ground state.", "The magnetic order is undecided, since a rougher run with opposed spins, which are slight within the atomic spheres, ended near or below parallel spins and wasn't followed up. DFT often gives a metal weak moments that the real one lacks, so this one's may not be real.", "The moments vanish in a run with spin–orbit coupling, so the magnetic order that is given may exist only without it."]}, "run_times": {"this_property": ["r²SCAN+rVV10 single point with independent-particle optics (6 atoms, 576 k-points, 66 empty bands, spin-polarised): 18 min on 4 vCPUs (AMD EPYC)."]}}